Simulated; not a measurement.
{"formula": "CuC4ONH7Cl", "space_group": "C2/m", "property": "dielectric response", "method": {"name": "r²SCAN perturbation theory for the field, and r²SCAN+rVV10 finite displacements for the vibrations, at 0 K", "program": "dft", "known_error": "In our tests against measurements, in r²SCAN, electronic permittivities under 5, in transition metals' compounds, were typically 10% off (4 crystals), and static ones under 20 were 4% off (85, mostly measured at room temperature), but no tested crystal was molecular or hydrogen-bonded."}, "notes": ["Harmonic stretches of bonds to H lie several per cent above the real ones.", "Our six compounds of Cu had electronic permittivities 15 to 38% too high.", "Any group that turns in the real crystal, and would add to the static permittivity, is held here in one orientation.", "The indices and the reflectance, at normal incidence, hold well below the gap and above the vibrations, and the polarisability is by Clausius and Mossotti's relation. A single permittivity is a mean over directions, and the single index and the reflectance follow from the mean electronic permittivity. The principal indices are listed lowest first, and the birefringence is their spread.", "Tensors have x along a and y in the plane of a and b, and a Born tensor is that of the atom at its site's listed position, with a row for each direction of the field. An element's sites are numbered in the structure's order.", "The listed frequencies are harmonic, at Γ and transverse, with each degenerate set given once. Stability away from Γ wasn't calculated.", "The remaining notes are on the crystal's structure and ground state.", "r²SCAN binds monovalent Cu in halides too weakly against divalent Cu and the metal, by 0.3 to 0.5 eV for each Cu atom in our tests against measurement. So it makes the real CuCl, CuBr and CuI unstable, and halides with less Cu too stable.", "r²SCAN+rVV10 puts Cu's and Ag's filled d levels too high, so such a compound's gap is typically 0.6 to 1.1 eV too narrow, and can close."], "caution": "Some of these results are doubtful; see the notes after them.", "structure": {"cell": {"a": 11.494, "b": 8.53, "c": 8.085, "beta": 130.55}, "sites": [["N", "4i", 0.0831, 0, 0.7338], ["H", "4i", 0.3261, 0, 0.9474], ["H", "8j", 0.0718, 0.2435, 0.6993], ["H", "8j", 0.1738, 0.1485, 0.6328], ["H", "8j", 0.2432, 0.104, 0.0403], ["Cu", "4i", 0.0883, 0, 0.2454], ["C", "4i", 0.2342, 0, 0.9545], ["C", "4i", 0.2898, 0, 0.4607], ["C", "8j", 0.0719, 0.1414, 0.6182], ["O", "4i", 0.4201, 0, 0.5943], ["Cl", "4g", 0, 0.2106, 0]], "relaxed_in": "r²SCAN+rVV10", "starting_structure": "a measured one from the Crystallography Open Database"}, "values": {"static_permittivity": 3.39, "electronic_permittivity": 2.79, "ionic_permittivity": 0.6, "refractive_index": 1.67, "principal_refractive_indices": [1.599, 1.656, 1.751], "birefringence": 0.151, "reflectance_below_the_gap": 0.063, "electronic_polarisability_Å3_per_formula_unit": 13.4, "static_permittivity_tensor": [[3.42, 0, 0.11], [0, 3.06, 0], [0.11, 0, 3.69]], "electronic_permittivity_tensor": [[2.82, 0, 0.14], [0, 2.56, 0], [0.14, 0, 2.99]], "born_charges_e": [{"site": "N", "mean": -0.79, "tensor": [[-0.92, 0, 0.01], [0, -0.66, 0], [0.04, 0, -0.78]]}, {"site": "H1", "mean": 0.02, "tensor": [[-0.17, 0, 0.12], [0, 0.21, 0], [-0.04, 0, 0.01]]}, {"site": "H2", "mean": 0.06, "tensor": [[0.13, 0.01, 0.03], [0.09, -0.01, -0.08], [0.08, -0.04, 0.05]]}, {"site": "H3", "mean": -0.04, "tensor": [[-0.25, 0.04, 0.01], [-0.07, 0.07, 0.1], [0.03, 0.12, 0.07]]}, {"site": "H4", "mean": 0.03, "tensor": [[0.17, 0.05, -0.01], [0.12, -0.04, -0.03], [0.02, -0.1, -0.03]]}, {"site": "Cu", "mean": 0.65, "tensor": [[0.57, 0, -0.59], [0, 0.91, 0], [-0.77, 0, 0.46]]}, {"site": "C1", "mean": 0.27, "tensor": [[0.2, 0, 0.22], [0, 0.08, 0], [0.08, 0, 0.54]]}, {"site": "C2", "mean": 1.03, "tensor": [[1.42, 0, 1.6], [0, -0.03, 0], [1.81, 0, 1.69]]}, {"site": "C3", "mean": 0.29, "tensor": [[0.35, 0.25, -0.14], [0.15, 0.34, -0.23], [-0.1, -0.31, 0.17]]}, {"site": "O", "mean": -0.9, "tensor": [[-1.23, 0, -1.23], [0, -0.13, 0], [-1.36, 0, -1.33]]}, {"site": "Cl", "mean": -0.95, "tensor": [[-0.65, 0, 0.07], [0, -1.09, 0], [0.17, 0, -1.11]]}], "infrared_active_frequencies_cm-1": [59, 85, 86, 131, 140, 199, 206, 224, 255, 273, 311, 336, 360, 363, 456, 481, 640, 830, 922, 1003, 1047, 1111, 1133, 1162, 1177, 1307, 1319, 1388, 1392, 1445, 1467, 1469, 1481, 1488, 2073, 2966, 2981, 3018, 3092, 3093, 3111, 3145], "permittivity_that_each_adds": [0.01, 0.02, 0.11, 0.02, 0.08, 0.14, 0.11, 0.01, 0.01, 0.0, 0.0, 0.0, 0.0, 0.0, 0.01, 0.0, 0.0, 0.01, 0.0, 0.0, 0.0, 0.0, 0.0, 0.0, 0.0, 0.0, 0.0, 0.0, 0.0, 0.0, 0.0, 0.0, 0.0, 0.01, 0.03, 0.0, 0.0, 0.0, 0.0, 0.0, 0.0, 0.0], "other_optical_frequencies_cm-1": [35, 56, 87, 87, 104, 120, 142, 167, 203, 210, 255, 305, 335, 349, 362, 403, 424, 477, 496, 526, 792, 838, 1036, 1042, 1080, 1101, 1207, 1231, 1258, 1330, 1361, 1407, 1449, 1458, 1475, 1484, 1497, 2085, 2971, 2977, 3017, 3092, 3093, 3112, 3145], "highest_polar_longitudinal_frequency_cm-1": 3145}, "ground_state": {"method": "r²SCAN+rVV10", "program": "dft", "energy_above_hull_meV_per_atom": 221, "magnetic_order": "none"}, "notes_on_the_results": {"notes": ["Of the 0.60 that the ions add to the mean permittivity, 0.14 comes from the vibration at 199 cm⁻¹ (kinetic energy 49% Cl and 39% Cu), 0.11 from that at 86 cm⁻¹ (38% C, 24% Cl and 16% Cu) and 0.11 from that at 206 cm⁻¹ (67% Cl and 30% Cu). The polar vibrations' mean frequency, weighted by what each adds and taken over inverse squares, is 141 cm⁻¹. That leaves out those under 85 cm⁻¹, which together add only 0.01.", "The lowest optical vibration's kinetic energy is 30% Cl, 25% Cu, 24% C and 15% O, and the highest one's 91% H.", "The lowest vibration at Γ, at 35 cm⁻¹, is too near zero to tell whether the crystal would distort.", "The structure's symmetry forbids piezoelectricity.", "The remaining notes are on the crystal's structure and ground state.", "Its volume ends 5% smaller than in the measured structure from which it began. The calculation leaves out thermal and zero-point expansion."]}, "run_times": {"this_property": ["r²SCAN+rVV10 finite-difference Γ-point phonons with their ground state (30 atoms, 60 k-points): 3.5 min on 16 vCPUs (AMD EPYC).", "r²SCAN DFPT permittivity and Born charges with their ground state (30 atoms, 60 k-points, further k-points of its own for the field's response): 17 s on 16 vCPUs (AMD EPYC).", "Together these used 61 vCPU-minutes."]}}